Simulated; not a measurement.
{"formula": "RbCeGaS4", "space_group": "P2_1/m", "property": "electric field gradients and quadrupole couplings", "method": {"name": "r²SCAN+rVV10", "program": "dft", "known_error": "In our tests on 74 crystals, 83 quadrupole couplings of various elements lay typically 10% from the measured ones, and within 25% four times in five, though small ones can be far off."}, "notes": ["The gradients are for atoms at rest. Vzz is the tensor's principal value of largest size. A coupling is the size of eQVzz/h, for the isotope's tabulated quadrupole moment Q (Stone, IAEA, INDC(NDS)-0833, 2021). A site's number counts its element's sites in the structure's order.", "Spin–orbit coupling is left out, which can move the gradients at and beside Ce. In our tests it moved some heavy elements' by next to nothing, and Bi's in Bi₂Se₃ by over half.", "The remaining notes are on the crystal's structure and ground state.", "r²SCAN leaves the 4f electron of trivalent Ce at the Fermi level, which can make an insulator a metal. A partly filled 4f shell has several states in r²SCAN, and a calculation can end in one that is up to 0.1 eV per atom above the lowest."], "caution": "Some of these results are doubtful; see the notes after them.", "structure": {"cell": {"a": 6.463, "b": 6.553, "c": 8.98, "beta": 109}, "sites": [["Rb", "2e", 0.2479, 0.25, 0.4439], ["Ce", "2e", 0.2647, 0.25, 0.9448], ["Ga", "2e", 0.7217, 0.25, 0.8287], ["S", "2e", 0.921, 0.25, 0.668], ["S", "2e", 0.9455, 0.25, 0.081], ["S", "4f", 0.4812, 0.5114, 0.7964]], "relaxed_in": "r²SCAN+rVV10", "starting_structure": "a calculated one from the Alexandria database"}, "values": {"sites": {"Rb": {"Vzz_1e21_V_per_m2": 2.57, "asymmetry": 0.57, "isotope": "87Rb", "quadrupole_coupling_size_MHz": 8.3, "highest_NQR_line_MHz": 4.37}, "Ce": {"Vzz_1e21_V_per_m2": null}, "Ga": {"Vzz_1e21_V_per_m2": -3.21, "asymmetry": 0.64, "Vzz_axis": "at 17° to its shortest bond (to S)", "isotope": "69Ga", "quadrupole_coupling_size_MHz": 13.3, "highest_NQR_line_MHz": 7.07}, "S1": {"Vzz_1e21_V_per_m2": 9.22, "asymmetry": 0.2, "isotope": "33S", "quadrupole_coupling_size_MHz": 15.5, "highest_NQR_line_MHz": 7.79}, "S2": {"Vzz_1e21_V_per_m2": 5.84, "asymmetry": 0.61, "isotope": "33S", "quadrupole_coupling_size_MHz": 9.8, "highest_NQR_line_MHz": 5.19}, "S3": {"Vzz_1e21_V_per_m2": 6.33, "asymmetry": 0.24, "isotope": "33S", "quadrupole_coupling_size_MHz": 10.6, "highest_NQR_line_MHz": 5.36}}}, "ground_state": {"method": "r²SCAN+rVV10", "program": "dft", "energy_above_hull_meV_per_atom": 71, "magnetic_order": "none"}, "notes_on_the_results": {"notes": ["In 10²¹ V/m², Vzz comes out as +14.9 (asymmetry 0.91) at Ce. That isn't given as a value, since the f shell may be partly filled, and this calculation can't be relied on for which of its orbitals are filled.", "By Löwdin's projections, Ga's p orbital along the axis of Vzz holds 0.63 electrons, and the two across it 0.61 each on average. These counts move charge from anions to cations, so they compare only between sites with like neighbours, and to about 0.03 electron. In our tests an imbalance of under 0.2 electron followed the gradient poorly.", "Where the asymmetry is near 1, Vzz's sign and axis say little.", "The remaining notes are on the crystal's structure and ground state.", "At its size, the gap in r²SCAN+rVV10 is typically 20 to 40% too narrow, by our tests, and can be under half the real one.", "Its Ce comes out tetravalent, with no moment, which is doubtful in a compound without N, O, F or Cl: in our tests Ce was trivalent in all 30 such compounds that had a gap and a measured structure, though most of their formulas ask for that. So the real crystal, if it exists, may have moments on Ce, and then a narrower gap or none, whatever the method's usual error."]}, "run_times": {"this_property": ["r²SCAN+rVV10 single point with electric field gradients (14 atoms, 120 k-points): 34 s on 16 vCPUs (Intel Xeon).", "r²SCAN+rVV10 single point (14 atoms, 120 k-points): 27 s on 16 vCPUs (Intel Xeon).", "Together these used 16 vCPU-minutes."]}}